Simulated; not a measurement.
{"formula": "Ba2Ag4InGa3", "space_group": "P-4m2", "property": "electric field gradients and quadrupole couplings", "method": {"name": "r²SCAN", "program": "dft", "known_error": "In our tests on 74 crystals, 83 quadrupole couplings of various elements lay typically 10% from the measured ones, and within 25% four times in five, though small ones can be far off."}, "notes": ["The gradients are for atoms at rest. Vzz is the tensor's principal value of largest size. A coupling is the size of eQVzz/h, for the isotope's tabulated quadrupole moment Q (Stone, IAEA, INDC(NDS)-0833, 2021). A site's number counts its element's sites in the structure's order.", "Spin–orbit coupling is left out, which can move the gradients at and beside In. In our tests it moved some heavy elements' by next to nothing, and Bi's in Bi₂Se₃ by over half."], "caution": "Some of these results are doubtful; see the notes after them.", "structure": {"cell": {"a": 4.732, "c": 10.859}, "sites": [["Ba", "2g", 0, 0.5, 0.2441], ["Ag", "1a", 0, 0, 0], ["Ag", "1b", 0.5, 0.5, 0], ["Ag", "2g", 0, 0.5, 0.6402], ["In", "1c", 0.5, 0.5, 0.5], ["Ga", "1d", 0, 0, 0.5], ["Ga", "2g", 0, 0.5, 0.8876]], "relaxed_in": "r²SCAN", "starting_structure": "a calculated one from the Alexandria database"}, "values": {"sites": {"Ba": {"Vzz_1e21_V_per_m2": 0.93, "asymmetry": 0.63, "isotope": "137Ba", "quadrupole_coupling_size_MHz": 5.29, "highest_NQR_line_MHz": 2.81}, "Ag1": {"Vzz_1e21_V_per_m2": 8.17, "asymmetry": 0.0}, "Ag2": {"Vzz_1e21_V_per_m2": 8.11, "asymmetry": 0.0}, "Ag3": {"Vzz_1e21_V_per_m2": -1.71, "asymmetry": 0.05}, "In": {"Vzz_1e21_V_per_m2": -7.53, "asymmetry": 0.0, "isotope": "115In", "quadrupole_coupling_size_MHz": 141, "highest_NQR_line_MHz": 23.4}, "Ga1": {"Vzz_1e21_V_per_m2": -3.84, "asymmetry": 0.0, "Vzz_axis": "along c", "isotope": "69Ga", "quadrupole_coupling_size_MHz": 15.9, "highest_NQR_line_MHz": 7.93}, "Ga2": {"Vzz_1e21_V_per_m2": -0.86, "asymmetry": 0.04, "Vzz_axis": "along c (towards a neighbouring Ag)", "isotope": "69Ga", "quadrupole_coupling_size_MHz": 3.54, "highest_NQR_line_MHz": 1.77}}}, "ground_state": {"method": "r²SCAN", "program": "dft", "energy_above_hull_meV_per_atom": 56, "magnetic_order": "none"}, "notes_on_the_results": {"notes": ["At Ga2, a coarser mesh of k-points changes the gradient by 8%.", "By Löwdin's projections, Ga1's p orbital along the axis of Vzz holds 0.82 electrons, and the two across it 0.69 each on average; Ga2's p orbital along the axis of Vzz holds 0.84 electrons, and the two across it 0.80 each on average. These counts move charge from anions to cations, so they compare only between sites with like neighbours, and to about 0.03 electron. In our tests an imbalance of under 0.2 electron followed the gradient poorly.", "At Ba, Ag1, Ag2, Ag3 and In, a coarser mesh of k-points may change the gradient by up to a quarter, or by 0.04 × 10²¹ V/m² where it is small."]}, "run_times": {"this_property": ["r²SCAN single point with electric field gradients, 2 runs (10 atoms): 19 s (768 k-points) and 30 s (1,620 k-points) on 16 vCPUs (AMD EPYC).", "r²SCAN single point (10 atoms, 384 k-points): 47 s on 4 vCPUs (AMD EPYC).", "Together these used 16 vCPU-minutes."]}}